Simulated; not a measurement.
{"formula": "LiGdF4", "space_group": "I4_1/a", "property": "relaxed structure and ground state", "method": {"name": "PBE0", "program": "dft", "in_general": "The crystal is relaxed with density functional theory in a plane-wave PAW code, using PBE0, a hybrid functional with a quarter of exact exchange, with spin. DFT starts from a learned potential's guess (PET-MAD or PET-OMat) where that lies near the starting structure, and from the starting structure too where the guess goes far. A few collinear magnetic orders are tried wherever a moment survives, and the relaxation keeps the starting symmetry unless such an order lowers it. All this is at 0 K, for perfectly ordered crystals, without zero-point energy, spin–orbit coupling, a Hubbard U or long-range dispersion forces. Here r²SCAN relaxes each crystal first and searches its magnetic orders. PBE0 then relaxes it again on a coarser k-mesh, and its energy is corrected to the usual mesh by the change that r²SCAN shows between the two. In HSE06, where we tested it, that leaves an error of about 2 meV per atom in an insulator, and up to 20 in a metal. Where both functionals give a crystal no moments and a gap of over 0.15 eV, and r²SCAN shows that the coarser mesh displaces its structure, that is corrected in the same way."}, "structure": {"origin_choice": 2, "cell": {"a": 5.229, "c": 10.995}, "sites": [["Li", "4a", 0, 0.25, 0.125], ["Gd", "4b", 0, 0.25, 0.625], ["F", "16f", 0.1606, 0.0299, 0.7948]], "relaxed_in": "PBE0", "starting_structure": "a calculated one, made by putting other elements into a structure from the Materials Project or the Crystallography Open Database and relaxing it with the learned potential PET-OMat", "before_relaxation": {"space_group": "I4_1/a", "origin_choice": 2, "cell": {"a": 5.285, "c": 11.048}, "sites": [["Li", "4a", 0, 0.25, 0.125], ["Gd", "4b", 0, 0.25, 0.625], ["F", "16f", 0.1624, 0.0298, 0.7948]]}}, "values": {"volume_Å3_per_atom": 12.53, "density_g_per_cm3": 5.31, "formation_energy_eV_per_atom": -3.888, "band_gap_eV": 10.76, "least_direct_gap_eV": 10.76, "magnetic_order": "antiferromagnetic", "net_spin_moment_μB_per_formula_unit": 0.0, "largest_atomic_spin_moment_μB": 6.88}, "notes_on_the_results": {"notes": ["Relaxed LiGdF₄: space group I4_1/a, 12 atoms in the primitive cell, 12.53 Å³ per atom, 5.31 g/cm³", "Neighbours: Li has 4 F at 1.90 Å [LiF₄ tetrahedron, angles 102 to 125°]. Gd has 8 F (4 at 2.29 and 4 at 2.35 Å) [GdF₈ triangular dodecahedron]. F has 1 Li at 1.90 Å and 2 Gd at 2.29 and 2.35 Å. The shortest Li–Gd distance is 3.70 Å, Li–Li 3.79 Å and Gd–Gd 3.79 Å.", "Formation energy: −3.888 eV per atom, from bcc Li (space group Im-3m), ferromagnetic hcp Gd (space group P6_3/mmc) and F₂ molecules.", "Magnetism: antiferromagnetic, with no net moment. Spins are opposed in all of the Gd–Gd pairs at 3.79 Å and in none at 5.23 Å. The spins form alternating (001) layers, 2.7 Å apart. The moments within atomic spheres, whose radii are about 0.4 of each atom's shortest bond and so grow with it, are Gd ±6.88 μB. r²SCAN searched the magnetic orders from six collinear starts, and its best with opposed spins was then relaxed in PBE0, as were parallel spins. In PBE0 it lies 0.3 meV per Gd below them, which is too little to rank them. In r²SCAN itself, the best order with opposed spins lies 0.4 meV per Gd below parallel spins.", "r²SCAN had relaxed the crystal to 12.38 Å³ per atom.", "Band gap (PBE0): 10.76 eV, direct, at Γ. The valence bands are as high at a point near k = (0.25, 0.16, 1), to within 0.01 eV. On this structure r²SCAN's gap is 6.57 eV, and direct, at a point near k = (0.24, 0.28, 1). Here k is in the reciprocal axes of the conventional cell."]}, "run_times": {"this_calculation": ["r²SCAN single point, 11 runs (spin-polarised): from 8 s (12 atoms, 3×3×3 k-mesh) to 34 s (12 atoms, 245 k-points) on 4 vCPUs (Intel Xeon), summing to 3.0 min.", "r²SCAN single point, 3 runs (24 atoms, 32 k-points, spin-polarised, light settings): 5 to 9 s each on 16 vCPUs (AMD EPYC), summing to 21 s.", "r²SCAN relaxation (12 atoms, 75 k-points, spin-polarised, 5 steps): 8 s on 16 vCPUs (AMD EPYC).", "PBE0 single point, 2 runs (12 atoms, 3×3×3 k-mesh, spin-polarised): 14 to 52 s each on 16 vCPUs.", "PBEsol+U single point, 2 runs (12 atoms, 16 k-points, spin-polarised): 6 to 7 s each on 4 vCPUs (Intel Xeon).", "PBE0 single point, 2 runs (12 atoms, 3×3×3 k-mesh, spin-polarised): 35 to 39 s each on 16 vCPUs (AMD EPYC).", "PBE0 relaxation, 2 runs (12 atoms, 3×3×3 k-mesh, spin-polarised): 29 s (4 steps) and 34 s (5 steps) on 16 vCPUs (AMD EPYC).", "r²SCAN single point with band energies, 2 runs (12 atoms, 245 k-points, spin-polarised): 11 s (bands at 36 k-points) and 12 s (bands at 82 k-points) on 16 vCPUs (AMD EPYC).", "PBE0 single point with band energies (12 atoms, 32 k-points, bands at 3 k-points, spin-polarised): 38 s on 16 vCPUs (AMD EPYC).", "Together these used 91 vCPU-minutes."]}}